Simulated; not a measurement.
{"what": "The least recoil energy that knocks GeCl off a surface, as in sputtering and in the ion step of plasma atomic layer etching", "surface": "Si₀.₅Ge₀.₅(100)-(2×1), with one H on each dimer atom, then modified (H replaced by Cl: 8 in the cell, or 6.5 per nm²)", "kick": "It's given to the group GeCl, led by its Ge, along the outward normal. All its atoms get the same velocity, whereas a real collision usually hits one. Of a recoil of the Ge alone, only 67% would be the motion of the group as a whole, so its threshold could be quite different.", "series": "Other records change the material, its ending, the modifier, its coverage, the kicked atoms or the angle.", "method": "Born–Oppenheimer molecular dynamics in plane-wave PAW DFT, with r²SCAN in VASP, a cutoff of 400 eV and no dipole correction. It has a shifted 2×2 mesh, Gaussian smearing of 0.08 eV, whose free energy it follows, and the PAW files Cl, Ge, H and Si.", "search": "The kicked atoms are given one common velocity, and the rest start still, at 0 K. Velocity Verlet moves them on VASP's forces, with no thermostat and a time step that keeps each move under about 0.1 Å. As bonds stretch, the electrons are solved again from spin-polarised starts, and a lower state is taken. A trial near the threshold then goes back to about where that state became the lower. The energy that it still gains is added to the outward motion of the kicked atoms and their ligands. A trial ends once the leading atom has turned back, or has come clear, with whatever it carries, by 2.5 Å more than the covalent radii's sum and at least 4 Å, or by 0.8 Å less once it's over the whole slab and pulled by under 0.2 eV/Å. One that does neither in 1.6 ps or 700 steps, or that nears the slab's next image, counts as not leaving. One that is clear counts as leaving if it has energy to spare. That is its kinetic energy along the normal, less the binding that remains and the numerical drift of the total energy, of which a hot molecule, or one with atoms that weren't kicked, is charged only its rise's share. The binding comes from the slab and the fragment calculated apart, each neutral and as it stands. Kicks are tried until one that takes it off and one that doesn't lie within 6%. That assumes that a stronger kick never does less, which can fail where the atom runs into others or can take them with it. Where that seemed likely, a weaker kick was tried too.", "limits": "This is one site and one direction, and counts only the first flight. What leaves is taken to be neutral, and the electrons stay in their lowest state that was found. Their total spin is free to change, which a real flight may be too quick for, and would then cost more. There are no vibrations, which would spread the threshold, and no spin–orbit coupling, which would lower it for a heavy open-shell atom. It isn't the ion energy at which sputtering begins, since an ion passes on only part of its energy, and that has to be turned outwards.", "check_against_measurements": "Three thresholds in r²SCAN were checked against electron-beam damage. A threshold's largest part is the energy to free an atom, which was checked by 24 elements' cohesive energies, without zero-point or spin–orbit terms. In r²SCAN those are a mean of 0.36 eV (6%) off, and the differences between elements 0.51 eV (25%), of which 94% have the right sign. The three thresholds meet the marks that were set beforehand, and those differences miss theirs, of 20%. Neither check has a surface of this sort, so it's unchecked.", "slab": "Cl₈Ge₂₈H₁₆Si₂₈, over 122 Å². The slab was cut from the bulk crystal, with 7 atomic layers and an H-capped back. The lowest 2 layers and their H are held. Of the surface before its modification: The alloy is one random arrangement, with each layer half Ge and every dimer Si–Ge, whereas Ge gathers at a real face. The modified layer is the lowest, in r²SCAN+rVV10 in our DFT code, of those that learned potentials proposed after 7,643 trial structures. A plasma leaves a layer that is less ordered, and often thicker. Its lattice is r²SCAN+rVV10's, from our DFT code. Its free atoms were relaxed in r²SCAN in VASP, to a largest force of 0.04 eV/Å.", "threshold_in_r²SCAN": {"eV": 6.81, "between_eV": [6.646, 7.012], "found": "where the spare energy vanishes, by interpolation", "the_Ge_leaves_just_above_it_as": "GeCl", "ratio_to_the_frozen_removal_energy": 1.34}, "the_kicked_atoms": {"about": "In r²SCAN, before the kick. Bonds are judged by distance, up to 1.25 times the covalent radii's sum, but none is counted between a compound's cations, and only one for an H on a non-metal. Bader's charges scatter by about 0.1 e between like atoms, and divide a bond between the host's own atoms unreliably.", "kicked_mass_Da": 108.1, "depth_of_the_Ge_under_the_highest_atom_Å": 2.05, "bonds_to_the_rest_Å": {"Ge–Ge": [2.44, 2.45], "Ge–Si": [2.47]}, "bonds_within_the_group_Å": {"Ge–Cl": [2.17]}, "Bader_charges_e": {"the_kicked_Ge": 0.4, "the_whole_group": -0.11, "mean_of_the_atoms_that_hold_it": {"Ge": -0.2, "Si": 0.89}}, "the_slab's_gap_on_these_k_points_eV": 1.5}, "frozen_removal_energy": {"about": "The energy to take the kicked atoms far away with every atom frozen, theirs and the slab's, as single points on the r²SCAN structure. The slab and the free atoms are each neutral, and each the lowest that a few starting spins led to. The other methods start from r²SCAN's electronic states, and only rVV10 has long-range dispersion. Nothing relaxes, so it's more than a desorption energy.", "eV": {"r²SCAN": 5.07, "r²SCAN+rVV10": 5.34, "PBEsol": 5.0, "RPBE": 4.05, "HSE06": 5.11}, "the_methods": "agree that it costs energy", "spread_eV": 1.29, "spread_%_of_r²SCAN's": 25.5, "moments_in_r²SCAN_μB": {"free GeCl": 1, "the slab that is left": 1.0}}, "trials_in_r²SCAN": [{"kick_eV": 6.646, "outcome": "GeCl comes clear, but would fall back", "after_fs": 290, "steps_calculated": 79, "highest_rise_of_the_group's_centre_Å": 4.02, "kinetic_energy_along_the_normal_eV": 0.11, "binding_that_remains_eV": 0.28, "spare_eV": -0.19, "gained_by_changes_of_spin_state_eV": 0.03, "drift_of_the_total_energy_%_of_the_kick": 0.6}, {"kick_eV": 7.012, "outcome": "GeCl leaves", "after_fs": 243, "steps_calculated": 74, "highest_rise_of_the_group's_centre_Å": 4.27, "kinetic_energy_along_the_normal_eV": 0.48, "binding_that_remains_eV": 0.23, "spare_eV": 0.22, "gained_by_changes_of_spin_state_eV": 0.04, "drift_of_the_total_energy_%_of_the_kick": 0.7}, {"kick_eV": 7.398, "outcome": "GeCl leaves", "after_fs": 213, "steps_calculated": 67, "highest_rise_of_the_group's_centre_Å": 4.38, "kinetic_energy_along_the_normal_eV": 1.02, "binding_that_remains_eV": 0.26, "spare_eV": 0.73, "gained_by_changes_of_spin_state_eV": 0.01, "drift_of_the_total_energy_%_of_the_kick": 0.5}], "the_slowest_flight_that_left": {"about": "In r²SCAN, after the kick of 7.012 eV. The rise, the kinetic energy and the pull are along the normal, for the centre of mass of the kicked atoms with any ligands that hung on them, less any that have broken away. Their moment is that within the PAW spheres, which hold only part of it.", "columns": ["fs", "rise_Å", "kinetic_energy_eV", "the_cell's_potential_energy_eV", "pull_back_eV_per_Å", "moment_μB"], "rows": [[15.48, 0.54, 6.16, 0.82, 2.9, 0.0], [31.79, 1.04, 4.41, 2.37, 3.81, 0.0], [50.4, 1.51, 2.99, 3.5, 1.98, 0.22], [76.49, 2.06, 2.15, 4.1, 1.03, 0.11], [100.34, 2.5, 1.7, 4.34, 0.99, 0.0], [132.13, 3.01, 1.21, 4.82, 0.93, 0.0], [171.88, 3.53, 0.77, 5.4, 0.75, 0.0], [215.6, 4.01, 0.55, 5.47, 0.35, 0.29]], "hardest_pull_eV_per_Å": 3.82, "at_a_rise_of_Å": 1.12, "as_GeCl_comes_clear": {"angle_from_the_normal_deg": 28, "kinetic_energy_of_its_sideways_motion_eV": 0.14, "kinetic_energy_of_its_rotation_and_vibration_eV": 0.14, "kinetic_energy_of_the_slab_eV": 0.83, "largest_move_of_an_atom_of_the_slab_Å": 1.31}}, "tests_of_the_method": {"The frozen removal energy in r²SCAN on a Γ-centred 3×3 mesh": {"eV": 5.07, "difference_eV": 0.0, "difference_%": 0.0}}, "structure": {"about": "In Å, with atoms counted from 0.", "cell": [[11.067, 0.0, 0.0], [0.0, 11.067, 0.0], [0.0, 0.0, 25.2]], "symbols": ["Si", "Si", "Ge", "Si", "Ge", "Si", "Ge", "Ge", "Ge", "Si", "Ge", "Si", "Si", "Si", "Ge", "Ge", "H", "H", "H", "H", "H", "H", "H", "H", "H", "H", "H", "H", "H", "H", "H", "H", "Si", "Ge", "Ge", "Si", "Ge", "Si", "Si", "Ge", "Si", "Ge", "Si", "Ge", "Si", "Ge", "Ge", "Si", "Ge", "Si", "Si", "Ge", "Si", "Ge", "Ge", "Si", "Ge", "Si", "Si", "Ge", "Ge", "Ge", "Si", "Si", "Si", "Ge", "Si", "Ge", "Si", "Ge", "Si", "Ge", "Cl", "Cl", "Cl", "Cl", "Cl", "Cl", "Cl", "Cl"], "positions": [[8.3, 5.533, 2.959], [0.0, 8.3, 2.959], [8.3, 0.0, 2.959], [0.0, 2.767, 2.959], [2.767, 5.533, 2.959], [5.533, 8.3, 2.959], [2.767, 0.0, 2.959], [5.533, 2.767, 2.959], [9.683, 4.15, 4.343], [1.383, 6.917, 4.343], [9.683, 9.683, 4.343], [1.383, 1.383, 4.343], [4.15, 4.15, 4.343], [6.917, 6.917, 4.343], [4.15, 9.683, 4.343], [6.917, 1.383, 4.343], [7.483, 4.721, 2.046], [9.133, 6.326, 2.044], [0.831, 9.102, 2.049], [10.237, 7.505, 2.044], [7.467, 10.225, 2.018], [9.121, 0.841, 2.006], [10.257, 1.954, 2.036], [0.807, 3.582, 2.037], [3.584, 6.371, 2.0], [1.93, 4.685, 2.029], [6.342, 9.119, 2.042], [4.724, 7.488, 2.036], [1.928, 10.234, 2.017], [3.598, 0.842, 2.015], [6.372, 3.599, 2.017], [4.704, 1.916, 2.021], [0.049, 5.514, 5.702], [2.754, 8.28, 5.74], [11.068, 0.044, 5.762], [2.724, 2.806, 5.672], [5.537, 5.532, 5.722], [8.257, 8.301, 5.685], [5.546, 11.048, 5.714], [8.332, 2.742, 5.786], [1.366, 4.126, 7.124], [4.165, 6.923, 7.214], [1.403, 9.704, 7.064], [4.115, 1.384, 6.991], [6.939, 4.165, 7.066], [9.66, 6.899, 6.989], [6.904, 9.665, 7.162], [9.716, 1.4, 7.222], [2.73, 5.492, 8.593], [5.539, 8.307, 8.636], [2.77, 11.056, 8.38], [5.537, 2.775, 8.371], [8.279, 5.542, 8.376], [11.055, 8.322, 8.367], [8.338, 11.059, 8.619], [0.036, 2.765, 8.567], [4.219, 4.099, 9.938], [6.971, 6.846, 9.85], [4.104, 9.769, 9.849], [6.833, 1.415, 9.929], [9.654, 4.229, 9.861], [1.297, 6.965, 9.919], [9.775, 9.627, 9.9], [1.435, 1.296, 9.827], [6.04, 5.097, 11.127], [8.818, 7.776, 11.09], [5.014, 0.444, 11.132], [7.761, 3.327, 11.129], [10.553, 6.033, 11.149], [2.247, 8.88, 11.093], [0.481, 10.61, 11.081], [3.27, 2.182, 11.116], [11.022, 5.526, 13.071], [8.282, 2.843, 13.177], [11.051, 11.139, 12.995], [2.715, 2.689, 13.15], [8.264, 8.316, 13.116], [2.756, 8.388, 13.144], [5.505, -0.071, 13.047], [5.555, 5.628, 13.041]], "held_atoms": [0, 1, 2, 3, 4, 5, 6, 7, 8, 9, 10, 11, 12, 13, 14, 15, 16, 17, 18, 19, 20, 21, 22, 23, 24, 25, 26, 27, 28, 29, 30, 31], "kicked_atoms": [67, 73], "direction_of_the_kick": [0, 0, 1], "moves_of_over_0.2_Å_by_the_end_of_the_trial_at_7.012_eV": {"Ge 43": [0.11, 0.03, 0.19], "Ge 45": [-0.05, -0.1, 0.17], "Ge 48": [0.06, -0.05, 0.23], "Ge 51": [0.12, 0.11, 0.25], "Si 52": [-0.08, -0.09, 0.17], "Ge 56": [0.15, 0.13, 0.33], "Si 58": [0.09, 0.07, 0.19], "Ge 59": [0.47, 0.28, 0.13], "Ge 60": [-0.24, -0.37, 0.04], "Ge 61": [-0.07, -0.18, 0.2], "Si 64": [-0.17, 0.38, 0.48], "Si 66": [0.3, 0.2, 0.13], "Ge 67": [0.05, -0.3, 4.42], "Si 68": [-0.19, -0.29, 0.09], "Cl 72": [-0.23, -0.02, 0.16], "Cl 73": [-1.41, 1.47, 3.96], "Cl 75": [0.05, -0.11, 0.18], "Cl 76": [0.11, -0.04, 0.18], "Cl 77": [-0.51, 0.52, 0.31], "Cl 78": [0.04, 0.2, 0.2], "Cl 79": [-0.94, 0.9, -0.2]}}, "run_times": ["r²SCAN relaxation in VASP (80 atoms): 435 s on 32 vCPUs (AMD EPYC).", "single point in VASP (r²SCAN), 7 runs (78 to 80 atoms): 62 to 911 s each on 32 vCPUs (AMD EPYC, Intel Xeon).", "single points of a free atom or molecule in VASP, in several spin states (r²SCAN), 4 runs (2 atoms): 59 to 116 s each on 16 vCPUs (AMD EPYC, Intel Xeon).", "a leg of a r²SCAN trajectory in VASP, 6 runs (80 atoms): 1,150 to 4,694 s each on 32 vCPUs (AMD EPYC, Intel Xeon).", "single points in VASP (r²SCAN, r²SCAN+rVV10, PBEsol, RPBE), 2 runs (78 to 80 atoms): 134 to 503 s each on 32 vCPUs (AMD EPYC).", "single points of a free atom or molecule in VASP, in several spin states (r²SCAN, r²SCAN+rVV10, PBEsol, RPBE) (2 atoms): 151 s on 16 vCPUs (AMD EPYC).", "r²SCAN single point in VASP, with Bader's charges by critic2 (80 atoms): 183 s on 32 vCPUs (AMD EPYC).", "single points in VASP (r²SCAN, HSE06), 2 runs (78 to 80 atoms): 937 to 2,444 s each on 32 vCPUs (AMD EPYC, Intel Xeon).", "single points of a free atom or molecule in VASP, in several spin states (r²SCAN, HSE06) (2 atoms): 149 s on 16 vCPUs (AMD EPYC)."]}